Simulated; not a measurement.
{"formula": "Pd2PtAu9", "space_group": "P4/mmm", "property": "Bader charges", "method": {"name": "r²SCAN, with Bader's analysis of the density", "program": "our DFT code", "known_error": "In our tests on over 100 crystals, our DFT code's and VASP's mean charges of an element differed by 0.01 e in the median, and by about 0.3 e at most, in perchlorates, where our DFT code's match a calculation with all the electrons."}, "notes": ["Sites are numbered by element in the order of the structure's list, and are given only where an element's atoms differ by 0.05 e or more.", "A Bader charge is not an oxidation state: in a salt it's usually smaller, and in an alloy it also counts how the atoms share the space.", "Our own script averages the atoms' charges, and gives any maximum of the density on a bond between two like atoms of a non-metal or metalloid to those atoms.", "Electrons between the atoms, as in an electride, count as an atom's unless the density has a maximum there.", "The values leave out spin–orbit coupling."], "structure": {"cell": {"a": 4.069, "c": 12.221}, "sites": [["Pd", "2g", 0, 0, 0.3333], ["Pt", "1a", 0, 0, 0], ["Au", "1c", 0.5, 0.5, 0], ["Au", "2e", 0, 0.5, 0.5], ["Au", "2h", 0.5, 0.5, 0.3339], ["Au", "4i", 0, 0.5, 0.1673]], "relaxed_in": "r²SCAN", "starting_structure": "a calculated one from the Alexandria database"}, "values": {"mean_charges_e": {"Pd": 0.08, "Pt": -0.11, "Au": -0.01}, "charges_of_unlike_sites_e": {"Au1": 0.03, "Au2": -0.03, "Au3": -0.02, "Au4": 0.01}, "mean_basin_volumes_Å3": {"Pd": 15.3, "Pt": 17.3, "Au": 17.2}}, "ground_state": {"method": "r²SCAN", "program": "our DFT code", "energy_above_hull_meV_per_atom": 16, "magnetic_order": "none"}, "run_times": {"this_property": ["Our DFT code, r²SCAN single point with Bader charges (12 atoms, 432 k-points): 46 s on 4 vCPUs (Intel Xeon)."]}}